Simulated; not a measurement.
{"formula": "SrV(BO3)2", "space_group": "P-1", "property": "band gap and magnetic moments under pressure", "method": {"name": "r²SCAN+U (U = 1 eV on V), from cells of slightly less and more volume with the shape and atoms relaxed, at 0 K", "program": "dft", "known_error": "In our tests of r²SCAN on nine mostly stiff crystals without moments, the gap's dE/d ln V was on average 1.0 eV from the measured one and its dE/dP 7 meV per GPa, though a soft crystal's error per GPa can be many times that, and those tests say nothing of a magnet's slopes."}, "notes": ["The remaining notes are on the crystal's structure and ground state.", "r²SCAN+U can choose the wrong magnetic order, or give one to a crystal that really has none.", "A U can give moments to a compound with one d electron that really has none, as it does the metal SrVO₃, and VO₂, whose ions really pair."], "caution": "Some of these results are doubtful; see the notes after them.", "structure": {"cell": {"a": 4.848, "b": 4.849, "c": 6.019, "alpha": 90, "beta": 112.95, "gamma": 118.79}, "sites": [["Sr", "1a", 0, 0, 0], ["V", "1g", 0, 0.5, 0.5], ["B", "2i", 0.4682, 0.2296, 0.6992], ["O", "2i", 0.218, 0.5242, 0.2837], ["O", "2i", 0.2242, 0.3028, 0.6992], ["O", "2i", 0.408, 0.9274, 0.7133]], "relaxed_in": "r²SCAN+U (U = 1 eV on V)", "starting_structure": "a calculated one from the Alexandria database"}, "values": {"gap_slope_with_pressure_meV_per_GPa": -5.6, "gap_slope_with_log_volume_eV": 0.61, "least_direct_gap_slope_with_log_volume_eV": 0.5, "log_moment_slope_with_log_volume": 0.32, "hydrostatic_bulk_modulus_GPa": 109}, "ground_state": {"method": "r²SCAN+U", "program": "dft", "energy_above_hull_meV_per_atom": 47, "band_gap_eV": 1.27, "magnetic_order": "antiferromagnetic"}, "notes_on_the_results": {"notes": ["With 2% less and more volume (steps of 0.02 in ln V), and the shape and atoms relaxed, in the same magnetic order, the pressure changes by +2.28 and −2.09 GPa, which is a bulk modulus of 109 GPa. Each 1% of volume changes a by 0.13%, b by 0.14% and c by 0.62%, and the angles too.", "The r²SCAN+U gap changes by −13 meV when squeezed and by +12 meV when stretched, so dE/d ln V is 0.61 eV and dE/dP is −5.6 meV per GPa.", "The least direct gap changes by −10 meV when squeezed and by +10 meV when stretched, so its dE/d ln V is 0.50 eV and its dE/dP is −4.6 meV per GPa.", "The integral of the spin density's size, which is 0.12 μB per atom, changes by −0.64% when squeezed and by +0.64% when stretched, so d ln m/d ln V is 0.32.", "A slope of under 1 eV in the volume is within the method's error, so even its sign is unsure."]}, "run_times": {"this_property": ["r²SCAN+U relaxation in a fixed cell, 9 runs (20 atoms, 168 k-points, spin-polarised): from 26 s (2 steps) to 78 s (7 steps) on 16 vCPUs (AMD EPYC), summing to 7.8 min.", "r²SCAN+U single point with band energies, 3 runs (20 atoms, 168 k-points, bands at 96 k-points, spin-polarised): 23 to 36 s each on 16 vCPUs (AMD EPYC), summing to 88 s.", "Together these used 2.5 vCPU-hours."]}}